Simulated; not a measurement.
{"formula": "Hf4TiN4", "space_group": "I4/m", "property": "relaxed structure and formation energy", "method": {"name": "r²SCAN", "program": "dft", "known_error": "On compounds other than oxides and halides in our tests, it missed measured formation enthalpies by 0.06 eV per atom and volumes by 1.6% on average. Its competing phases and elements may have used any of our builds. Put on one zero, their energies agreed within 0.13 meV per atom in nine of ten, but about one magnetic run in fifty ended in another state."}, "notes": ["A learned potential took the relaxation's first steps, and DFT finished it. No distortion of lower symmetry was looked for, except any that an order of spins or orbitals brings, so the crystal may be unstable against one.", "The values with spin–orbit coupling rest on a further run, with no atom moved and the spins started along c. All the others leave it out.", "The hull is built from a list of measured and predicted phases of these elements, in the same method. Most of those were relaxed by a learned potential and then loosely by DFT, which in a few left the potential's cell as it was.", "In our tests the cohesive energies of 22 transition metals missed by 0.4 eV per atom on average, and a compound carries its elements' errors in proportion.", "The states at the Fermi level are averaged over about 0.1 eV.", "The formation energy is relative to hcp Hf, ω-Ti (lower in r²SCAN than its usual form) and N₂ molecules.", "Our list of phases has no other structure of this formula, so none was compared."], "caution": "Some of these results are doubtful; see the notes after them.", "values": {"formation_energy_eV_per_atom": -1.712, "energy_above_hull_meV_per_atom": 53, "cohesive_energy_eV_per_atom": 7.19, "band_gap_eV": 0.0, "states_at_fermi_level_per_eV_per_atom": 0.4, "unenhanced_sommerfeld_coefficient_mJ_per_K2_per_mol_of_atoms": 0.95, "density_g_per_cm3": 12.13, "volume_Å3_per_atom": 12.44, "magnetic_order": "ferromagnetic", "kind_of_order_is_decided_in_this_method": false, "net_moment_μB_per_formula_unit": 0.35, "formation_energy_with_spin_orbit_eV_per_atom": -1.709, "band_gap_with_spin_orbit_eV": 0.0, "states_at_fermi_level_with_spin_orbit_per_eV_per_atom": 0.4, "dimensions_of_bonding": 3, "is_polar": false, "nearest_neighbours_Å": {"Hf–N": 2.17, "Ti–N": 2.2}, "neighbours": {"Hf": "5 N at 2.17 to 2.28 Å, 3 Ti (1 at 3.09 and 2 at 3.20 Å) and 9 Hf at 3.12 to 3.19 Å", "Ti": "4 N at 2.20 Å and 12 Hf (4 at 3.09 and 8 at 3.20 Å)", "N": "5 Hf at 2.17 to 2.28 Å and 1 Ti at 2.20 Å"}, "lowest_mixture_of_other_formulas": [{"formula": "HfN", "space_group": "P6_3/mmc", "share_of_atoms": 0.444, "formation_energy_eV_per_atom": -1.918, "structure_is_from": "OQMD"}, {"formula": "Hf3N2", "space_group": "R-3m", "share_of_atoms": 0.278, "formation_energy_eV_per_atom": -1.608, "structure_is_from": "the Materials Project"}, {"formula": "HfTi2N2", "space_group": "Immm", "share_of_atoms": 0.278, "formation_energy_eV_per_atom": -1.675, "structure_is_from": "Alexandria"}], "energy_above_that_mixture_meV_per_atom": 53}, "structure": {"cell": {"a": 7.014, "c": 4.55}, "sites": [["Hf", "8h", 0.1961, 0.3943, 0], ["Ti", "2a", 0, 0, 0], ["N", "8h", 0.0979, 0.7018, 0]], "relaxed_in": "r²SCAN", "before_relaxation": {"source": "a calculated one from the Alexandria database", "space_group": "I4/m", "cell": {"a": 7.042, "c": 4.559}, "sites": [["Hf", "8h", 0.1952, 0.3937, 0], ["Ti", "2a", 0, 0, 0], ["N", "8h", 0.0984, 0.7017, 0]]}}, "notes_on_the_results": {"notes": ["Another state ties with parallel spins, which are shown by convention.", "Through its 5 N, Hf shares edges with 7 Hf and 1 Ti, and corners with 6 Hf (Hf–N–Hf 91 to 179°) and 3 Ti. Through its 4 N, Ti shares edges with 4 Hf, and corners with 12 Hf.", "The HfN in the mixture lies 39 meV per atom below a measured form, which is in space group Fm-3m (COD 1539063).", "The relaxed crystal is itself among the listed phases, one from Alexandria.", "The magnetic order is undecided, since the lowest states are too close to rank with confidence. DFT often gives a metal weak moments that the real one lacks, so this one's may not be real."]}, "run_times": {"relaxation_and_ground_state": ["The learned potential PET-MAD, first guess at the structure, which DFT may not use (9 atoms): 10 s on 4 vCPUs (Intel Xeon).", "r²SCAN single point, 21 runs: from 7 s (9 atoms, 96 k-points, spin-polarised, light settings) to 2.3 min (18 atoms, 96 k-points, spin-polarised, light settings) on 4 vCPUs, summing to 10 min.", "r²SCAN single point, 2 runs (spin-polarised): 33 s (36 atoms, 96 k-points, light settings) and 55 s (18 atoms, 440 k-points) on 16 vCPUs (AMD EPYC).", "r²SCAN relaxation, 3 runs: from 15 s (9 atoms, 320 k-points, 5 steps) to 72 s (18 atoms, 160 k-points, spin-polarised, 4 steps) on 4 vCPUs (Intel Xeon), summing to 2.0 min.", "r²SCAN relaxation, 6 runs (spin-polarised): from 5 s (9 atoms, 768 k-points, 6 steps) to 9 s (18 atoms, 440 k-points, 6 steps) on one H100 GPU, summing to 37 s.", "r²SCAN single point with band energies (9 atoms, 768 k-points, bands at 282 k-points, spin-polarised): 75 s on 4 vCPUs (Intel Xeon 6975P-C).", "r²SCAN single point with density of states (9 atoms, 192 k-points, 1,536-point k-mesh for the density of states, spin-polarised): 3 s on one H100 GPU.", "r²SCAN+SOC single point with density of states (9 atoms, 192 k-points, 1,536-point k-mesh for the density of states): 3.9 min on 16 vCPUs (Intel Xeon).", "Together these used 2.4 vCPU-hours and 40 s of an H100."]}}